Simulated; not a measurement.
{"formula": "Pd3Cu7", "space_group": "C2/m", "property": "relaxed structure and formation energy", "method": {"name": "r²SCAN", "program": "dft", "known_error": "On alloys and other crystals with few anions or none in our tests, it missed measured formation enthalpies by 0.05 eV per atom and volumes by 1.5% on average. Its competing phases and elements may have used any of our builds. Put on one zero, their energies agreed within 0.13 meV per atom in nine of ten, but about one magnetic run in fifty ended in another state."}, "notes": ["A learned potential took the relaxation's first steps, and DFT finished it. No distortion of lower symmetry was looked for, except any that an order of spins or orbitals brings, so the crystal may be unstable against one.", "The hull is built from a list of measured and predicted phases of these elements, in the same method. Most of those were relaxed by a learned potential and then loosely by DFT, which in a few left the potential's cell as it was.", "In our tests the cohesive energies of 22 transition metals missed by 0.4 eV per atom on average, and a compound carries its elements' errors in proportion.", "The states at the Fermi level are averaged over about 0.1 eV.", "A label such as Pd1 counts that element's sites, in the structure's order.", "The formation energy is relative to fcc Pd (ferromagnetic in r²SCAN, unlike the real metal; the moments lower that metal by about 10 meV per Pd atom) and fcc Cu.", "Our list of phases has no other structure of this formula, so none was compared."], "structure": {"cell": {"a": 13.3, "b": 3.747, "c": 5.191, "beta": 103.64}, "sites": [["Pd", "2a", 0, 0, 0], ["Pd", "4i", 0.197, 0, 0.6084], ["Cu", "2c", 0, 0, 0.5], ["Cu", "4i", 0.1997, 0, 0.1011], ["Cu", "4i", 0.4001, 0, 0.194], ["Cu", "4i", 0.4019, 0, 0.6952]], "relaxed_in": "r²SCAN", "before_relaxation": {"source": "a calculated one from the Alexandria database", "space_group": "C2/m", "cell": {"a": 13.458, "b": 3.793, "c": 5.261, "beta": 103.33}, "sites": [["Pd", "2a", 0, 0, 0], ["Pd", "4i", 0.197, 0, 0.6081], ["Cu", "2c", 0, 0, 0.5], ["Cu", "4i", 0.1997, 0, 0.1014], ["Cu", "4i", 0.4001, 0, 0.1939], ["Cu", "4i", 0.4017, 0, 0.6954]]}}, "values": {"formation_energy_eV_per_atom": -0.103, "energy_above_hull_meV_per_atom": 4, "cohesive_energy_eV_per_atom": 4.06, "band_gap_eV": 0.0, "states_at_fermi_level_per_eV_per_atom": 0.3, "unenhanced_sommerfeld_coefficient_mJ_per_K2_per_mol_of_atoms": 0.71, "density_g_per_cm3": 10.09, "volume_Å3_per_atom": 12.57, "magnetic_order": "none", "dimensions_of_bonding": 3, "is_polar": false, "nearest_neighbours_Å": {"Pd–Cu": 2.55, "Cu–Cu": 2.56}, "neighbours": {"Pd1": "12 Cu (2 at 2.58, 6 at 2.60 and 4 at 2.63 Å) [cuboctahedron]", "Pd2": "10 Cu at 2.55 to 2.66 Å and 2 Pd at 2.74 Å [cuboctahedron]", "Cu1": "4 Pd (2 at 2.55 and 2 at 2.60 Å) and 8 Cu (4 at 2.61 and 4 at 2.62 Å) [cuboctahedron]", "Cu2": "5 Pd at 2.55 to 2.64 Å and 7 Cu at 2.58 to 2.67 Å [cuboctahedron]", "Cu3": "8 Cu at 2.56 to 2.61 Å and 4 Pd (2 at 2.62 and 2 at 2.63 Å) [cuboctahedron]", "Cu4": "7 Cu at 2.56 to 2.67 Å and 5 Pd (4 at 2.60 and 1 at 2.66 Å) [cuboctahedron]"}, "lowest_mixture_of_other_formulas": [{"formula": "PdCu3", "space_group": "P4/mmm", "share_of_atoms": 0.72, "formation_energy_eV_per_atom": -0.102, "structure_is_from": "the Materials Project"}, {"formula": "Pd3Cu4", "space_group": "R-3", "share_of_atoms": 0.28, "formation_energy_eV_per_atom": -0.121, "structure_is_from": "Alexandria"}], "energy_above_that_mixture_meV_per_atom": 4}, "notes_on_the_results": {"notes": ["The relaxed crystal is itself among the listed phases, one from OQMD.", "No lower state came from starting with parallel spins."]}, "run_times": {"relaxation_and_ground_state": ["The learned potential PET-MAD, first guess at the structure, which DFT may not use (10 atoms): 12 s on 4 vCPUs (AMD EPYC).", "r²SCAN single point, 5 runs (10 atoms): from 7 s (80 k-points, spin-polarised) to 29 s (280 k-points, spin-polarised, light settings) on 4 vCPUs, summing to 1.8 min.", "r²SCAN relaxation (10 atoms, 336 k-points, 6 steps): 35 s on 4 vCPUs (Intel Xeon 6975P-C).", "r²SCAN relaxation (10 atoms, 768 k-points, 5 steps): 4 s on one H100 GPU.", "r²SCAN single point with band energies (10 atoms, 405 k-points, bands at 432 k-points): 52 s on 4 vCPUs (Intel Xeon 6975P-C).", "Together these used 14 vCPU-minutes and 4 s of an H100."]}}